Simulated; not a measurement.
{"material": "amorphous Zr₀.₇Si₀.₃O₁.₂₂N₀.₅₂ on Ge", "family": "amorphous insulators on silicon, germanium and other cubic channels", "design": {"channel": "Ge", "host": "Zr", "guest": "Si", "share": 0.3, "nitrogen": 0.3}, "what": "one periodic stack of amorphous Zr₀.₇Si₀.₃O₁.₂₂N₀.₅₂ and Ge(001), with two interfaces", "formula": "Zr35Ge88N30O71Si15", "method": "A stack is periodic, with two abrupt interfaces on Ge(001), and has no native oxide, interlayer, hydrogen or fixed charge. The insulator has just enough extra anions to take the electrons of the faces' cut bonds. The insulator was melted and quenched between the faces by the learned potential PET-MAD, with every mass set to 25 u, under restraints that keep the channel whole, its back bonds free of anions, the anions apart and the film unpolarised. Then r²SCAN relaxed it for up to about eight steps at one k-point, with the channel's inner planes held, and lined up the two sides by the potentials at their atoms. The insulator's edges are medians over 6 cells of the glass alone, which PET-MAD quenched and r²SCAN relaxed. They are from PBE0 with 1/ε∞ of exact exchange, in one snapshot of PET-MAD's zero-point and 300 K vibrations. The channel's edges are HSE06's at r²SCAN's lattice, with the valence edge raised as spin–orbit coupling raises r²SCAN's. The code is our DFT code, but for the channel's lattice and spin–orbit shift and the glass's ε∞, which are VASP's.", "check_against_measurements": {"summary": "This method failed its check, against internal photoemission from one group on 12 channels and photoemission from seven groups on silicon. Between channels, a change in the insulator's conduction edge over the channel's valence edge was 0.68 eV off (root mean square), where 0.5 was allowed and predicting no change gives 0.70. A change of insulator was 0.69 eV off for electrons, against 0.64, and 0.87 for holes, against 0.92. Without silica, both were about twice as far off as predicting no change. Against internal photoemission, the conduction edges of insulators other than silica lay 0.5 eV too low on silicon, on average, and 0.5 eV too high on germanium. Barriers for holes were 0.7 eV too high on average, and Al₂O₃'s and HfO₂'s on silicon 0.9 to 2.3 eV too high. Nine of the alloy channels weren't compared, SiGe among them. The channel's gap, which the barrier for electrons subtracts, is unchecked, as are the density, the permittivity and the bonds.", "properties": {}}, "caveats": ["The potential feels no long-range field, and it sets where the ions near the interface end up, and so the interface's dipole. Melting eight pairs again in r²SCAN moved their mean barriers by up to 0.7 eV, and the standard errors leave that out.", "A stack has a gap if r²SCAN gives it over 0.3 eV at its one k-point. The others are averaged in, and the mean is unsound if they are the majority.", "By our own rule, a cell is partly crystallised if its cations' strongest Bragg peak is over half a perfect crystal's. Glassy ones have 0.15 to 0.4 of it, and some lie between.", "The hybrid's gaps of these glasses can miss those of real films by about 2 eV either way. Silica's is 9.9 eV against a measured 8.9 (Afanas'ev and Stesmans, 2000)."], "this_stack": {"electron_barrier_ev": 2.684, "hole_barrier_ev": 1.011, "r2scan_gap_at_one_k_point_ev": 0.188}, "mean_of_all_stacks": {"electron_barrier_ev": 2.101, "hole_barrier_ev": 1.594, "percent_with_a_gap": 50.0}, "partly_crystallised": false, "strongest_bragg_peak_of_the_cations": 0.224, "mean_atom_of_the_channel_faces": {"bonds_to_insulator_anions": 1.688, "bonds_to_insulator_cations": 0.062, "bonds_along_the_face": 0.125, "share_with_under_four_bonds": 0.188}, "largest_force_left_ev_angstrom": 0.064, "quench_ps": 13.8, "structure_from_learned_potential": {"lattice_angstrom": [[11.361, 0.0, 0.0], [0.0, 11.361, 0.0], [0.0, 0.0, 32.374]], "sites_fractional": [["Ge", 0.0016, 0.986, 0.4518], ["Ge", 0.2146, 0.2125, 0.4504], ["Ge", 0.99, 0.4934, 0.4409], ["Ge", 0.284, 0.7862, 0.443], ["Ge", 0.4899, 0.9891, 0.4246], ["Ge", 0.7829, 0.2666, 0.4319], ["Ge", 0.5603, 0.5419, 0.4351], ["Ge", 0.7103, 0.7239, 0.4346], ["Ge", 0.1288, 0.3701, 0.4003], ["Ge", 0.3602, 0.1332, 0.3948], ["Ge", 0.129, 0.8814, 0.3977], ["Ge", 0.3833, 0.6297, 0.3992], ["Ge", 0.6368, 0.3813, 0.3909], ["Ge", 0.8925, 0.1107, 0.3961], ["Ge", 0.6257, 0.8666, 0.3867], ["Ge", 0.8774, 0.6315, 0.3959], ["Ge", 0.0038, 0.2508, 0.3524], ["Ge", 0.247, 0.0015, 0.3505], ["Ge", 0.0057, 0.7552, 0.353], ["Ge", 0.2551, 0.4985, 0.3554], ["Ge", 0.4983, 0.2538, 0.3525], ["Ge", 0.7556, 0.0026, 0.351], ["Ge", 0.4943, 0.7442, 0.3483], ["Ge", 0.7596, 0.5069, 0.349], ["Ge", 0.125, 0.125, 0.3071], ["Ge", 0.375, 0.375, 0.3071], ["Ge", 0.125, 0.625, 0.3071], ["Ge", 0.375, 0.875, 0.3071], ["Ge", 0.625, 0.125, 0.3071], ["Ge", 0.875, 0.375, 0.3071], ["Ge", 0.625, 0.625, 0.3071], ["Ge", 0.875, 0.875, 0.3071], ["Ge", 0.0, 0.0, 0.2632], ["Ge", 0.25, 0.25, 0.2632], ["Ge", 0.0, 0.5, 0.2632], ["Ge", 0.25, 0.75, 0.2632], ["Ge", 0.5, 0.0, 0.2632], ["Ge", 0.75, 0.25, 0.2632], ["Ge", 0.5, 0.5, 0.2632], ["Ge", 0.75, 0.75, 0.2632], ["Ge", 0.125, 0.375, 0.2193], ["Ge", 0.375, 0.125, 0.2193], ["Ge", 0.125, 0.875, 0.2193], ["Ge", 0.375, 0.625, 0.2193], ["Ge", 0.625, 0.375, 0.2193], ["Ge", 0.875, 0.125, 0.2193], ["Ge", 0.625, 0.875, 0.2193], ["Ge", 0.875, 0.625, 0.2193], ["Ge", 0.0, 0.25, 0.1755], ["Ge", 0.25, 0.0, 0.1755], ["Ge", 0.0, 0.75, 0.1755], ["Ge", 0.25, 0.5, 0.1755], ["Ge", 0.5, 0.25, 0.1755], ["Ge", 0.75, 0.0, 0.1755], ["Ge", 0.5, 0.75, 0.1755], ["Ge", 0.75, 0.5, 0.1755], ["Ge", 0.125, 0.125, 0.1316], ["Ge", 0.375, 0.375, 0.1316], ["Ge", 0.125, 0.625, 0.1316], ["Ge", 0.375, 0.875, 0.1316], ["Ge", 0.625, 0.125, 0.1316], ["Ge", 0.875, 0.375, 0.1316], ["Ge", 0.625, 0.625, 0.1316], ["Ge", 0.875, 0.875, 0.1316], ["Ge", 0.9958, 0.0021, 0.0846], ["Ge", 0.257, 0.244, 0.0866], ["Ge", 0.0123, 0.4923, 0.0892], ["Ge", 0.2509, 0.7548, 0.0841], ["Ge", 0.4988, 0.9977, 0.0865], ["Ge", 0.7497, 0.2517, 0.0858], ["Ge", 0.4969, 0.5053, 0.086], ["Ge", 0.7619, 0.7379, 0.0897], ["Ge", 0.1258, 0.3634, 0.0435], ["Ge", 0.3948, 0.1392, 0.0385], ["Ge", 0.1467, 0.9056, 0.0387], ["Ge", 0.3593, 0.613, 0.0368], ["Ge", 0.6479, 0.4025, 0.0441], ["Ge", 0.8597, 0.118, 0.0379], ["Ge", 0.6304, 0.858, 0.0494], ["Ge", 0.8991, 0.6209, 0.046], ["Ge", 0.9881, 0.2517, 0.998], ["Ge", 0.2364, 0.0744, 0.9855], ["Ge", 0.0016, 0.777, 0.0087], ["Ge", 0.2631, 0.45, 0.9909], ["Ge", 0.5234, 0.2886, 0.9997], ["Ge", 0.6995, 0.9955, 0.9962], ["Ge", 0.5232, 0.7188, 0.0063], ["Ge", 0.8118, 0.4816, 0.9963], ["O", 0.0512, 0.0854, 0.7507], ["N", 0.5956, 0.2692, 0.9487], ["O", 0.1772, 0.9164, 0.8828], ["Si", 0.5708, 0.67, 0.5641], ["Zr", 0.017, 0.4075, 0.7735], ["O", 0.147, 0.7037, 0.9118], ["Zr", 0.5129, 0.6445, 0.897], ["O", 0.0345, 0.5036, 0.887], ["O", 0.1208, 0.8503, 0.7155], ["O", 0.1201, 0.4398, 0.7182], ["Zr", 0.5048, 0.9276, 0.9359], ["Zr", 0.6817, 0.6264, 0.669], ["Zr", 0.7267, 0.3613, 0.6371], ["N", 0.5623, 0.4745, 0.64], ["O", 0.6018, 0.7575, 0.5262], ["O", 0.871, 0.0215, 0.8024], ["Zr", 0.5719, 0.4343, 0.8352], ["O", 0.3253, 0.1482, 0.8279], ["N", 0.3942, 0.3674, 0.9785], ["N", 0.9295, 0.8257, 0.9637], ["O", 0.406, 0.7813, 0.8985], ["O", 0.4375, 0.7003, 0.5806], ["O", 0.8992, 0.723, 0.889], ["N", 0.6509, 0.0032, 0.5227], ["Zr", 0.7688, 0.7522, 0.9362], ["O", 0.5544, 0.4458, 0.4764], ["O", 0.2552, 0.2381, 0.5011], ["N", 0.1115, 0.1779, 0.9646], ["O", 0.0422, 0.3756, 0.6435], ["O", 0.8908, 0.3711, 0.4452], ["O", 0.913, 0.4477, 0.8196], ["N", 0.7227, 0.4479, 0.8788], ["O", 0.3457, 0.6055, 0.6511], ["O", 0.8074, 0.8321, 0.552], ["N", 0.9516, 0.0227, 0.6683], ["N", 0.5752, 0.7263, 0.9546], ["Zr", 0.0447, 0.1804, 0.6478], ["N", 0.3966, 0.3539, 0.6991], ["Si", 0.1783, 0.1547, 0.7415], ["O", 0.3223, 0.9914, 0.9466], ["O", 0.1177, 0.0925, 0.4678], ["N", 0.8199, 0.5119, 0.6448], ["O", 0.1654, 0.5049, 0.7966], ["N", 0.1432, 0.2031, 0.5947], ["O", 0.3994, 0.8933, 0.4541], ["O", 0.8482, 0.2218, 0.6558], ["O", 0.5448, 0.0254, 0.9863], ["Si", 0.8226, 0.0923, 0.6784], ["Zr", 0.4021, 0.5168, 0.6052], ["N", 0.2851, 0.6165, 0.7363], ["Zr", 0.5485, 0.9459, 0.6673], ["O", 0.9997, 0.3763, 0.5489], ["O", 0.9389, 0.9839, 0.8876], ["O", 0.2239, 0.3532, 0.8533], ["O", 0.3744, 0.853, 0.7363], ["Zr", 0.9029, 0.1278, 0.8567], ["Si", 0.5908, 0.1295, 0.8564], ["O", 0.7538, 0.826, 0.4732], ["Si", 0.1025, 0.8903, 0.5941], ["N", 0.022, 0.5463, 0.4908], ["O", 0.9878, 0.8331, 0.6154], ["N", 0.5251, 0.9318, 0.605], ["Zr", 0.4099, 0.6955, 0.6998], ["Zr", 0.1949, 0.107, 0.5435], ["O", 0.6734, 0.6759, 0.5988], ["N", 0.4999, 0.0439, 0.8892], ["Zr", 0.427, 0.9842, 0.7767], ["Zr", 0.9658, 0.5105, 0.685], ["O", 0.2389, 0.5237, 0.5638], ["N", 0.1773, 0.2738, 0.775], ["N", 0.1952, 0.4559, 0.9392], ["Zr", 0.7244, 0.9467, 0.7663], ["Zr", 0.7469, 0.2988, 0.7441], ["Si", 0.8429, 0.6746, 0.7579], ["Zr", 0.1317, 0.3869, 0.5906], ["O", 0.7034, 0.9245, 0.9455], ["O", 0.1569, 0.7559, 0.8076], ["O", 0.1096, 0.1696, 0.8544], ["O", 0.7859, 0.6601, 0.8092], ["O", 0.94, 0.2618, 0.8982], ["Si", 0.5267, 0.4244, 0.6893], ["N", 0.8774, 0.3517, 0.9712], ["O", 0.5528, 0.2135, 0.5223], ["Zr", 0.2584, 0.7813, 0.8545], ["Si", 0.7029, 0.8629, 0.5199], ["O", 0.384, 0.4461, 0.8048], ["N", 0.8435, 0.8217, 0.7425], ["O", 0.5828, 0.0963, 0.4483], ["Zr", 0.5088, 0.082, 0.5707], ["Zr", 0.8561, 0.718, 0.5951], ["O", 0.3067, 0.369, 0.6158], ["O", 0.6993, 0.3156, 0.5796], ["Zr", 0.2835, 0.4402, 0.7406], ["O", 0.1897, 0.9498, 0.6288], ["O", 0.0315, 0.6696, 0.6802], ["Zr", 0.2615, 0.9562, 0.6951], ["N", 0.184, 0.171, 0.6885], ["Si", 0.2656, 0.4757, 0.8299], ["O", 0.5759, 0.9769, 0.7356], ["Si", 0.2097, 0.2296, 0.8238], ["Zr", 0.3502, 0.2293, 0.6551], ["Zr", 0.9502, 0.8402, 0.684], ["O", 0.5822, 0.0752, 0.8096], ["O", 0.5263, 0.2647, 0.8601], ["N", 0.2309, 0.7198, 0.4868], ["N", 0.9742, 0.6082, 0.5656], ["O", 0.2895, 0.2071, 0.9101], ["Zr", 0.1174, 0.2887, 0.9109], ["O", 0.5487, 0.528, 0.5546], ["Zr", 0.1452, 0.6464, 0.5334], ["Si", 0.1529, 0.5621, 0.9056], ["N", 0.3431, 0.0197, 0.5578], ["Si", 0.6596, 0.7162, 0.8287], ["O", 0.6553, 0.3702, 0.7887], ["O", 0.6753, 0.7416, 0.8799], ["O", 0.2594, 0.5769, 0.8663], ["O", 0.7866, 0.5862, 0.9557], ["Si", 0.6349, 0.125, 0.4945], ["N", 0.7324, 0.1589, 0.873], ["O", 0.3635, 0.8379, 0.6598], ["O", 0.7968, 0.4792, 0.5213], ["O", 0.6361, 0.835, 0.8039], ["N", 0.2893, 0.0599, 0.7503], ["O", 0.7595, 0.6035, 0.7255], ["O", 0.5293, 0.5552, 0.7126], ["N", 0.55, 0.6185, 0.8342], ["O", 0.3561, 0.9124, 0.8307], ["Zr", 0.4401, 0.3109, 0.9176], ["O", 0.4636, 0.4726, 0.8942], ["O", 0.7384, 0.2263, 0.4834], ["N", 0.9724, 0.5977, 0.756], ["O", 0.4051, 0.0593, 0.6742], ["Si", 0.9218, 0.1125, 0.767], ["O", 0.575, 0.7702, 0.6817], ["O", 0.8964, 0.3788, 0.7267], ["Zr", 0.6479, 0.3882, 0.5281], ["Zr", 0.359, 0.8643, 0.597], ["O", 0.0758, 0.9783, 0.5558], ["N", 0.8071, 0.1147, 0.7325], ["Zr", 0.868, 0.5465, 0.8631], ["O", 0.921, 0.2351, 0.7936], ["O", 0.811, 0.7578, 0.6563], ["Zr", 0.0173, 0.8439, 0.9075], ["Zr", 0.1297, 0.6941, 0.7493], ["O", 0.7027, 0.0326, 0.6629], ["O", 0.1865, 0.7843, 0.5753], ["Zr", 0.3136, 0.0455, 0.8793], ["Si", 0.9367, 0.4968, 0.532], ["O", 0.4805, 0.2001, 0.6143], ["Zr", 0.756, 0.3026, 0.9149], ["N", 0.6432, 0.3306, 0.6971]]}, "structure_after_r2scan": {"lattice_angstrom": [[11.361, 0.0, 0.0], [0.0, 11.361, 0.0], [0.0, 0.0, 32.374]], "sites_fractional": [["Ge", 0.0009, 0.9849, 0.458], ["Ge", 0.2131, 0.2125, 0.4542], ["Ge", 0.9797, 0.4902, 0.4426], ["Ge", 0.2819, 0.7818, 0.4457], ["Ge", 0.4836, 0.9842, 0.4284], ["Ge", 0.7785, 0.2602, 0.4354], ["Ge", 0.5572, 0.5408, 0.4381], ["Ge", 0.7038, 0.7232, 0.4383], ["Ge", 0.1267, 0.3674, 0.4008], ["Ge", 0.3572, 0.1305, 0.3959], ["Ge", 0.1181, 0.8862, 0.3977], ["Ge", 0.3826, 0.6271, 0.3984], ["Ge", 0.6318, 0.3768, 0.3929], ["Ge", 0.8926, 0.1047, 0.3972], ["Ge", 0.6227, 0.8665, 0.3885], ["Ge", 0.8696, 0.6326, 0.3963], ["Ge", 0.0002, 0.2473, 0.3533], ["Ge", 0.245, 0.999, 0.3511], ["Ge", 0.0031, 0.7525, 0.3532], ["Ge", 0.2514, 0.4981, 0.3555], ["Ge", 0.4956, 0.2514, 0.3532], ["Ge", 0.7533, 0.0009, 0.3517], ["Ge", 0.4944, 0.7443, 0.3486], ["Ge", 0.7549, 0.5023, 0.3502], ["Ge", 0.125, 0.125, 0.3071], ["Ge", 0.375, 0.375, 0.3071], ["Ge", 0.125, 0.625, 0.3071], ["Ge", 0.375, 0.875, 0.3071], ["Ge", 0.625, 0.125, 0.3071], ["Ge", 0.875, 0.375, 0.3071], ["Ge", 0.625, 0.625, 0.3071], ["Ge", 0.875, 0.875, 0.3071], ["Ge", 0.0, 0.0, 0.2632], ["Ge", 0.25, 0.25, 0.2632], ["Ge", 0.0, 0.5, 0.2632], ["Ge", 0.25, 0.75, 0.2632], ["Ge", 0.5, 0.0, 0.2632], ["Ge", 0.75, 0.25, 0.2632], ["Ge", 0.5, 0.5, 0.2632], ["Ge", 0.75, 0.75, 0.2632], ["Ge", 0.125, 0.375, 0.2193], ["Ge", 0.375, 0.125, 0.2193], ["Ge", 0.125, 0.875, 0.2193], ["Ge", 0.375, 0.625, 0.2193], ["Ge", 0.625, 0.375, 0.2193], ["Ge", 0.875, 0.125, 0.2193], ["Ge", 0.625, 0.875, 0.2193], ["Ge", 0.875, 0.625, 0.2193], ["Ge", 0.0, 0.25, 0.1755], ["Ge", 0.25, 0.0, 0.1755], ["Ge", 0.0, 0.75, 0.1755], ["Ge", 0.25, 0.5, 0.1755], ["Ge", 0.5, 0.25, 0.1755], ["Ge", 0.75, 0.0, 0.1755], ["Ge", 0.5, 0.75, 0.1755], ["Ge", 0.75, 0.5, 0.1755], ["Ge", 0.125, 0.125, 0.1316], ["Ge", 0.375, 0.375, 0.1316], ["Ge", 0.125, 0.625, 0.1316], ["Ge", 0.375, 0.875, 0.1316], ["Ge", 0.625, 0.125, 0.1316], ["Ge", 0.875, 0.375, 0.1316], ["Ge", 0.625, 0.625, 0.1316], ["Ge", 0.875, 0.875, 0.1316], ["Ge", 0.9922, 0.0018, 0.0849], ["Ge", 0.2543, 0.2457, 0.0874], ["Ge", 0.0099, 0.4948, 0.0904], ["Ge", 0.2472, 0.7576, 0.0848], ["Ge", 0.4947, 0.0004, 0.0871], ["Ge", 0.748, 0.252, 0.0865], ["Ge", 0.4959, 0.5056, 0.0867], ["Ge", 0.7578, 0.7409, 0.0899], ["Ge", 0.1204, 0.3643, 0.0453], ["Ge", 0.3919, 0.143, 0.0391], ["Ge", 0.1437, 0.909, 0.0384], ["Ge", 0.3509, 0.6114, 0.0393], ["Ge", 0.6457, 0.4023, 0.0449], ["Ge", 0.8538, 0.1166, 0.0383], ["Ge", 0.6221, 0.8582, 0.0505], ["Ge", 0.8935, 0.6212, 0.0475], ["Ge", 0.9817, 0.2522, 0.0012], ["Ge", 0.2275, 0.0851, 0.9877], ["Ge", 0.992, 0.7826, 0.0113], ["Ge", 0.2559, 0.4504, 0.9932], ["Ge", 0.5155, 0.2938, 0.0015], ["Ge", 0.6875, 0.9923, 0.9973], ["Ge", 0.5154, 0.716, 0.0087], ["Ge", 0.8111, 0.4818, 0.9979], ["O", 0.033, 0.0862, 0.7546], ["N", 0.5896, 0.2783, 0.9509], ["O", 0.1669, 0.9228, 0.8897], ["Si", 0.5583, 0.6686, 0.5662], ["Zr", 0.9988, 0.4112, 0.7735], ["O", 0.1369, 0.7097, 0.9171], ["Zr", 0.5073, 0.6419, 0.9003], ["O", 0.0196, 0.5097, 0.8913], ["O", 0.1005, 0.8387, 0.7177], ["O", 0.1032, 0.4407, 0.7193], ["Zr", 0.4886, 0.9447, 0.9361], ["Zr", 0.6604, 0.6292, 0.6735], ["Zr", 0.7062, 0.3642, 0.6396], ["N", 0.5437, 0.4736, 0.6423], ["O", 0.5901, 0.7539, 0.5279], ["O", 0.8532, 0.0259, 0.8054], ["Zr", 0.5525, 0.441, 0.8347], ["O", 0.3153, 0.1617, 0.8294], ["N", 0.3845, 0.3671, 0.98], ["N", 0.9153, 0.8318, 0.9674], ["O", 0.4054, 0.7869, 0.9048], ["O", 0.4231, 0.6995, 0.5814], ["O", 0.8919, 0.7294, 0.8919], ["N", 0.6443, 0.9976, 0.5276], ["Zr", 0.7595, 0.7502, 0.9387], ["O", 0.5412, 0.4471, 0.4792], ["O", 0.2512, 0.2411, 0.5049], ["N", 0.1023, 0.1843, 0.9666], ["O", 0.0248, 0.3736, 0.6433], ["O", 0.8869, 0.3646, 0.4473], ["O", 0.9041, 0.4604, 0.8208], ["N", 0.7082, 0.4558, 0.8805], ["O", 0.3297, 0.6094, 0.6528], ["O", 0.7972, 0.8161, 0.5554], ["N", 0.9315, 0.022, 0.6715], ["N", 0.5776, 0.703, 0.9598], ["Zr", 0.0257, 0.1763, 0.6496], ["N", 0.3732, 0.3506, 0.6997], ["Si", 0.158, 0.1563, 0.7438], ["O", 0.3125, 0.0044, 0.9489], ["O", 0.1157, 0.0937, 0.4709], ["N", 0.7993, 0.5159, 0.6468], ["O", 0.1446, 0.515, 0.7988], ["N", 0.1427, 0.2023, 0.5998], ["O", 0.392, 0.8916, 0.4589], ["O", 0.8305, 0.2239, 0.6596], ["O", 0.5363, 0.0349, 0.9882], ["Si", 0.8036, 0.0936, 0.6814], ["Zr", 0.3898, 0.5195, 0.6074], ["N", 0.2664, 0.6183, 0.7401], ["Zr", 0.5283, 0.9484, 0.6713], ["O", 0.9903, 0.3663, 0.5492], ["O", 0.926, 0.9918, 0.8918], ["O", 0.1987, 0.3601, 0.8545], ["O", 0.3516, 0.8535, 0.7412], ["Zr", 0.8882, 0.1311, 0.8584], ["Si", 0.5765, 0.138, 0.8578], ["O", 0.7457, 0.8255, 0.4764], ["Si", 0.0821, 0.8929, 0.596], ["N", 0.0103, 0.5398, 0.493], ["O", 0.9634, 0.8411, 0.6157], ["N", 0.5057, 0.9292, 0.6085], ["Zr", 0.3882, 0.6971, 0.7028], ["Zr", 0.1863, 0.1076, 0.5469], ["O", 0.6559, 0.6765, 0.6024], ["N", 0.4811, 0.0653, 0.8925], ["Zr", 0.407, 0.9882, 0.7793], ["Zr", 0.9551, 0.5119, 0.6828], ["O", 0.2225, 0.5243, 0.5641], ["N", 0.1582, 0.2784, 0.7768], ["N", 0.1778, 0.4627, 0.9437], ["Zr", 0.7065, 0.9511, 0.7687], ["Zr", 0.7291, 0.3036, 0.7449], ["Si", 0.8259, 0.6814, 0.7587], ["Zr", 0.1212, 0.384, 0.5921], ["O", 0.6845, 0.9212, 0.9468], ["O", 0.1442, 0.7613, 0.8177], ["O", 0.1059, 0.1642, 0.8576], ["O", 0.7737, 0.6657, 0.8116], ["O", 0.9279, 0.2682, 0.898], ["Si", 0.5031, 0.4227, 0.6909], ["N", 0.8757, 0.3518, 0.9732], ["O", 0.5448, 0.2079, 0.5241], ["Zr", 0.2524, 0.7871, 0.8624], ["Si", 0.695, 0.8565, 0.5242], ["O", 0.3641, 0.4501, 0.8081], ["N", 0.8235, 0.8287, 0.7448], ["O", 0.5796, 0.0874, 0.452], ["Zr", 0.4953, 0.0765, 0.5733], ["Zr", 0.8426, 0.707, 0.602], ["O", 0.2919, 0.3756, 0.6177], ["O", 0.6861, 0.3124, 0.5822], ["Zr", 0.2665, 0.441, 0.7415], ["O", 0.1669, 0.9488, 0.6321], ["O", 0.9967, 0.6678, 0.6656], ["Zr", 0.2389, 0.9552, 0.6981], ["N", 0.1609, 0.1689, 0.691], ["Si", 0.2442, 0.483, 0.832], ["O", 0.5543, 0.9786, 0.7389], ["Si", 0.1945, 0.2357, 0.8252], ["Zr", 0.3247, 0.2257, 0.6546], ["Zr", 0.9328, 0.839, 0.6856], ["O", 0.5648, 0.0801, 0.8122], ["O", 0.5171, 0.2745, 0.861], ["N", 0.2138, 0.7185, 0.4873], ["N", 0.961, 0.5981, 0.5673], ["O", 0.2747, 0.2204, 0.9128], ["Zr", 0.1025, 0.2996, 0.9133], ["O", 0.5375, 0.5262, 0.5571], ["Zr", 0.1295, 0.6465, 0.5367], ["Si", 0.1384, 0.5683, 0.9093], ["N", 0.3291, 0.0137, 0.5606], ["Si", 0.6481, 0.721, 0.8313], ["O", 0.642, 0.3758, 0.7906], ["O", 0.6691, 0.7374, 0.8828], ["O", 0.2434, 0.5805, 0.8698], ["O", 0.7895, 0.584, 0.9569], ["Si", 0.6303, 0.1177, 0.4982], ["N", 0.7185, 0.1641, 0.8753], ["O", 0.3446, 0.8412, 0.6635], ["O", 0.7852, 0.4698, 0.5225], ["O", 0.6239, 0.8438, 0.8095], ["N", 0.2669, 0.0607, 0.7534], ["O", 0.7327, 0.6096, 0.7304], ["O", 0.5037, 0.5523, 0.7152], ["N", 0.5349, 0.6264, 0.8368], ["O", 0.3398, 0.9231, 0.8365], ["Zr", 0.4326, 0.3102, 0.9185], ["O", 0.4493, 0.4751, 0.8966], ["O", 0.7342, 0.2188, 0.4866], ["N", 0.9591, 0.6119, 0.7531], ["O", 0.382, 0.0598, 0.6771], ["Si", 0.9029, 0.1165, 0.7695], ["O", 0.5538, 0.7723, 0.6864], ["O", 0.8765, 0.3881, 0.7284], ["Zr", 0.6336, 0.3833, 0.5311], ["Zr", 0.343, 0.8603, 0.6001], ["O", 0.0621, 0.9851, 0.5581], ["N", 0.7886, 0.1184, 0.7354], ["Zr", 0.854, 0.5548, 0.8646], ["O", 0.906, 0.2398, 0.7961], ["O", 0.7857, 0.7623, 0.6604], ["Zr", 0.0052, 0.8519, 0.9108], ["Zr", 0.1197, 0.7007, 0.7596], ["O", 0.6819, 0.0357, 0.6665], ["O", 0.1649, 0.7857, 0.5769], ["Zr", 0.2873, 0.0598, 0.8802], ["Si", 0.9244, 0.4858, 0.5339], ["O", 0.4603, 0.1961, 0.6158], ["Zr", 0.7444, 0.31, 0.916], ["N", 0.6224, 0.3331, 0.6994]]}, "definitions": "The barrier for holes is the channel's valence edge less the insulator's, and that for electrons is the insulator's conduction edge less the channel's. By our own rule, the glass's valence edge passes over one filled level for every 20 anions, which in oxides usually puts it 0.2 to 0.7 eV under the highest, and with nitrogen can put it further. Its conduction edge passes over up to as many empty levels that are spread over fewer than ten atoms.", "run_times": ["r²SCAN and HSE06 on the channel's crystal in our DFT code (8 atoms): 44 s on 16 vCPUs (Intel Xeon).", "melt, quench and vibrations of the glass with PET-MAD, 6 runs (107 atoms): 1,400 to 2,606 s each on 4 vCPUs (AMD EPYC, Intel Xeon).", "r²SCAN relaxation of the glass in our DFT code, 6 runs (107 atoms): 253 to 746 s each on 16 vCPUs (AMD EPYC, Intel Xeon).", "levels of the glass in our DFT code, once with HSE06 and twice with dielectric-dependent PBE0, 6 runs (107 atoms): 296 to 709 s each on 16 vCPUs (Intel Xeon).", "melt and quench of the insulator on the channel with PET-MAD, 10 runs (239 atoms): 594 to 1,401 s each on 16 vCPUs (AMD EPYC, Intel Xeon).", "r²SCAN relaxation of the stack in our DFT code, 10 runs (239 atoms): 313 to 1,068 s each on 16 vCPUs (AMD EPYC, Intel Xeon)."]}